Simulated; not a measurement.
{"formula": "ZrSnTe", "space_group": "I4/mmm", "property": "Bader charges", "method": {"name": "r²SCAN, with Bader's analysis of the density", "program": "our DFT code", "known_error": "In our tests on over 100 crystals, our DFT code's and VASP's mean charges of an element differed by 0.01 e in the median, and by about 0.3 e at most, in perchlorates, where our DFT code's match a calculation with all the electrons."}, "notes": ["A Bader charge is not an oxidation state: in a salt it's usually smaller, and in an alloy it also counts how the atoms share the space.", "Our own script averages the atoms' charges, and gives any maximum of the density on a bond between two like atoms of a non-metal or metalloid to those atoms.", "Electrons between the atoms, as in an electride, count as an atom's unless the density has a maximum there.", "The values leave out spin–orbit coupling."], "caution": "The crystal's structure or ground state is in some doubt; see the notes after the results.", "structure": {"cell": {"a": 4.105, "c": 17.534}, "sites": [["Zr", "4e", 0, 0, 0.1328], ["Sn", "4c", 0, 0.5, 0], ["Te", "4e", 0, 0, 0.3088]], "relaxed_in": "r²SCAN", "starting_structure": "a calculated one from the Alexandria database"}, "values": {"mean_charges_e": {"Zr": 1.55, "Sn": -0.56, "Te": -0.99}, "mean_basin_volumes_Å3": {"Zr": 16.0, "Sn": 25.8, "Te": 32.1}}, "ground_state": {"method": "r²SCAN", "program": "our DFT code", "energy_above_hull_meV_per_atom": 93, "magnetic_order": "none"}, "notes_on_the_results": {"notes": ["The remaining notes are on the crystal's structure and ground state.", "The crystal lies 93 meV per atom above another structure of this formula, one from the Materials Project in space group P4/nmm."]}, "run_times": {"this_property": ["Our DFT code, r²SCAN single point with Bader charges (6 atoms, 576 k-points): 10 s on 4 vCPUs (AMD EPYC)."]}}